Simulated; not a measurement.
{"formula": "Rb3PaNp2Se6", "space_group": "C2/m", "property": "electric field gradients and quadrupole couplings", "method": {"name": "r²SCAN+rVV10", "program": "dft", "known_error": "These runs use the DFT code's usual PAW data, as the ground state did."}, "notes": ["The gradients are for atoms at rest. Vzz is the tensor's principal value of largest size. A coupling is the size of eQVzz/h, for the isotope's tabulated quadrupole moment Q (Stone, IAEA, INDC(NDS)-0833, 2021). A site's number counts its element's sites in the structure's order.", "Spin–orbit coupling is left out, which can move the gradients at and beside Pa and Np. In our tests it moved some heavy elements' by next to nothing, and Bi's in Bi₂Se₃ by over half.", "The gradients are those of the magnetic state, whose order, uneven filling of the orbitals or slight distortion can give a site a gradient or an asymmetry that the structure's symmetry forbids. Where it makes a site's atoms differ, the largest is given. An NQR line leaves out the hyperfine field of that order, which would split it.", "The remaining notes are on the crystal's structure and ground state.", "Few compounds of Pa have been made, so a missing competing phase is likelier than usual.", "A partly filled 5f shell has several states in r²SCAN, and a calculation can end in one that is up to 0.1 eV per atom above the lowest, with another gap and another ranking of the magnetic orders.", "The ground state's moments on protactinium and neptunium are the spins alone, without the orbital moments that spin–orbit coupling brings. The real moments on protactinium and neptunium, and their order, may be quite different, or they may vanish.", "r²SCAN puts the filled 5f levels of protactinium and neptunium too high and the empty ones too low, which can close a gap, and then makes its magnetic order unreliable.", "r²SCAN+rVV10 can give a metal moments that are too large, or that the real one lacks, and can choose the wrong order."], "caution": "Some of these results are doubtful; see the notes after them.", "values": {"sites": {"Rb1": {"Vzz_1e21_V_per_m2": -4.77, "asymmetry": 0.01, "Vzz_axis": "at 44° to its shortest bond (to Se)", "isotope": "87Rb", "quadrupole_coupling_size_MHz": 15.4, "highest_NQR_line_MHz": 7.7}, "Rb2": {"Vzz_1e21_V_per_m2": -4.72, "asymmetry": 0.04, "Vzz_axis": "at 44° to its shortest bond (to Se)", "isotope": "87Rb", "quadrupole_coupling_size_MHz": 15.2, "highest_NQR_line_MHz": 7.62}, "Pa": {"Vzz_1e21_V_per_m2": null}, "Np": {"Vzz_1e21_V_per_m2": null}, "Se1": {"Vzz_1e21_V_per_m2": null}, "Se2": {"Vzz_1e21_V_per_m2": null}}}, "structure": {"cell": {"a": 7.435, "b": 12.851, "c": 8.307, "beta": 107.2}, "sites": [["Rb", "2a", 0, 0, 0], ["Rb", "4g", 0, 0.3321, 0], ["Pa", "2d", 0, 0.5, 0.5], ["Np", "4h", 0, 0.168, 0.5], ["Se", "4i", 0.2398, 0, 0.703], ["Se", "8j", 0.2331, 0.3361, 0.7034]], "relaxed_in": "r²SCAN+rVV10", "starting_structure": "a calculated one from the Alexandria database"}, "ground_state": {"method": "r²SCAN+rVV10", "program": "dft", "energy_above_hull_meV_per_atom": 13, "magnetic_order": "ferromagnetic", "kind_of_order_is_decided_in_this_method": false}, "notes_on_the_results": {"notes": ["In 10²¹ V/m², Vzz comes out as +5.78 (asymmetry 0.21) at Pa and +8.82 (asymmetry 0.21) at Np. That isn't given as a value, since the f shell may be partly filled, and this calculation can't be relied on for which of its orbitals are filled.", "In 10²¹ V/m², Vzz comes out as −1.36 (asymmetry 0.58) at Se1 and −0.66 (asymmetry 1.00) at Se2. That isn't given as a value, since it changes much with the k-points.", "Where the asymmetry is near 1, Vzz's sign and axis say little.", "The remaining notes are on the crystal's structure and ground state.", "The magnetic order is undecided, since the states that were compared may fill their orbitals differently.", "We don't give the band gap with spin–orbit coupling, which is in doubt."]}, "run_times": {"this_property": ["r²SCAN+rVV10 single point with electric field gradients, 3 runs (12 atoms, 567 k-points, spin-polarised): 4.1 to 7.1 min each on 16 vCPUs (Intel Xeon), summing to 16 min.", "r²SCAN+rVV10 search for the lowest filling of the orbitals with electric field gradients (12 atoms, 567 k-points, spin-polarised): 12 min on 16 vCPUs (Intel Xeon).", "r²SCAN+rVV10 single point with electric field gradients on a coarser k-mesh as a check (12 atoms, 240 k-points, spin-polarised): 2.1 min on 16 vCPUs (Intel Xeon).", "Together these used 8.0 vCPU-hours."]}}